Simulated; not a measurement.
{"formula": "ZnSn(BO3)2", "space_group": "R-3", "property": "Mössbauer parameters", "of": {"nucleus": "119Sn"}, "method": {"name": "r²SCAN", "program": "dft", "known_error": "In our tests its isomer shifts missed 27 measured ones by 0.12 mm/s on average, and its splittings were typically a quarter off, and too large for tin(II)."}, "notes": ["The parameters are for atoms at rest. Velocities are for the γ ray of 23.87 keV. The splitting has the sign of eQVzz, for the excited level's tabulated quadrupole moment Q of −132 mb (Stone, IAEA, INDC(NDS)-0833, 2021).", "The isomer shift is against CaSnO₃ or SnO₂, from the density at the nucleus by a straight line that is fitted to the measured shifts of 27 sites. How well it ranks similar crystals hasn't been tested.", "Spin–orbit coupling is left out, which can move the gradients at and beside Sn. In our tests it moved some heavy elements' by next to nothing, and Bi's in Bi₂Se₃ by over half.", "The remaining notes are on the crystal's structure and ground state.", "The gap in r²SCAN is typically 20 to 30% too narrow, by our tests."], "values": {"sites": {"Sn": {"isomer_shift_mm_per_s": 0.03, "quadrupole_splitting_mm_per_s": 0.21, "Vzz_1e21_V_per_m2": -2.54, "asymmetry": 0, "Vzz_axis": "along c"}}}, "structure": {"cell": {"a": 4.727, "c": 14.937}, "sites": [["Zn", "3a", 0, 0, 0], ["Sn", "3b", 0, 0, 0.5], ["B", "6c", 0, 0, 0.2484], ["O", "18f", 0.0047, 0.2935, 0.2483]], "relaxed_in": "r²SCAN", "starting_structure": "a calculated one, made by putting other elements into a structure from the Materials Project or the Crystallography Open Database and relaxing it with the learned potential PET-OMat"}, "ground_state": {"method": "r²SCAN", "program": "dft", "energy_above_hull_meV_per_atom": 12, "magnetic_order": "none"}, "notes_on_the_results": {"notes": ["By Löwdin's projections, Sn's valence shell holds 0.80 s and 1.38 p electrons, of which the p orbital along the axis of Vzz holds 0.48 electrons, and the two across it 0.45 each on average. These counts move charge from anions to cations, so they compare only between sites with like neighbours, and to about 0.03 electron. In our tests an imbalance of under 0.2 electron followed the gradient poorly. In a few test crystals an s electron was worth about +3.6 mm/s of shift, and a p electron −0.4."]}, "run_times": {"this_property": ["r²SCAN single point with electric field gradients (10 atoms, 448 k-points): 10 s on 4 vCPUs (AMD EPYC).", "r²SCAN single point (10 atoms, 448 k-points): 12 s on 4 vCPUs (AMD EPYC).", "Together these used 88 vCPU-seconds."]}}